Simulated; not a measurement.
{"formula": "HfSe2", "space_group": "R-3m", "property": "one free layer's structure and bands, and the energy to peel it off the crystal", "method": {"name": "r²SCAN+rVV10, with HSE06 for the gap that is marked so", "program": "dft", "known_error": "In our tests its exfoliation energies lay within the wide scatter of measurements for three crystals and 35% under the one measurement for a fourth, the gaps of 11 monolayers were on average a fifth narrower than tunnelling spectra give on a substrate (which itself narrows them), and the ionisation energies of three dichalcogenides were within 0.15 eV of the usual values on a substrate, so that with the narrow gaps their affinities came out 0.4 to 0.6 eV too large, while wide-gap BN's ionisation energy was 1.5 eV too small. Those tests were all without HSE06."}, "notes": ["The layer's other figures leave out spin–orbit coupling.", "The shortest contact between the crystal's layers is Se–Se.", "The layer was relaxed with about 14 Å of vacuum between its images, keeping its symmetry, and wasn't tested for distortions or unstable vibrations. Its cell is converged to about 0.3% by its stress, with any steps made between relaxations in fixed cells.", "The space group and the ground state are the bulk crystal's, as are the sizes of the errors in the later notes, though their warnings about the method hold for the layer too.", "The remaining notes are on the crystal's structure and ground state.", "With spin–orbit coupling a gap in r²SCAN+rVV10 is usually too narrow, so it needn't be nearer the real one than the gap without."], "caution": "Some of these results are doubtful; see the notes after them.", "values": {"exfoliation_energy_meV_per_Å2": 16.6, "exfoliation_energy_meV_per_atom": 67, "exfoliation_energy_from_a_better_stacking_meV_per_Å2": 18.7, "layer_band_gap_eV": 0.95, "layer_gap_is_direct": false, "layer_least_direct_gap_eV": 1.8, "layer_valence_top_at": "Γ", "layer_conduction_bottom_at": "M", "layer_band_gap_hse06_eV": 1.32, "layer_band_gap_with_spin_orbit_eV": 0.78, "layer_ionisation_energy_eV": 5.9, "layer_electron_affinity_eV": 4.94, "layer_magnetic_order": "none", "layer_thickness_between_outermost_nuclei_Å": 3.12, "layer_strain_when_freed_percent": 0.0, "layer_spacing_in_the_crystal_Å": 6.36, "shortest_contact_between_layers_Å": 3.9}, "structure": {"free_layer": {"layer_group_in_its_standard_setting": "p-3m1", "cell": {"a": 3.754, "b": 3.754, "gamma": 120.0}, "columns": ["element", "x", "y", "height_Å"], "atoms": [["Hf", 0.0, 0.0, 0.0], ["Se", 0.3333, 0.6667, -1.558], ["Se", 0.6667, 0.3333, 1.558]], "relaxed_in": "r²SCAN+rVV10"}, "bulk_crystal": {"cell": {"a": 3.754, "c": 19.073}, "sites": [["Hf", "3a", 0, 0, 0], ["Se", "6c", 0, 0, 0.2517]], "relaxed_in": "r²SCAN+rVV10", "starting_structure": "a calculated one from the Alexandria database"}}, "ground_state": {"method": "r²SCAN+rVV10", "program": "dft", "energy_above_hull_meV_per_atom": 9, "magnetic_order": "none"}, "notes_on_the_results": {"notes": ["By an estimate from runs of rigid layers, the crystal would gain 2.1 meV/Å² by sliding its layers to another stacking.", "Where the edges lie is less sure than the gap, since other valleys may come close.", "In HSE06, by the DFT code, at the same positions and without spin–orbit coupling, the layer's gap is 1.32 eV, indirect by 0.97 eV. The crystal's gap in HSE06 is 1.03 eV.", "In the DFT code's r²SCAN+rVV10, the layer's gap is 0.78 eV with spin–orbit coupling and 0.95 eV without.", "The remaining notes are on the crystal's structure and ground state.", "The crystal lies 9 meV per atom above another structure of this formula, one from the Materials Project in space group P-3m1.", "At its size, the gap in r²SCAN+rVV10 is typically 20 to 40% too narrow, by our tests, and can be under half the real one."]}, "run_times": {"this_property": ["r²SCAN+rVV10 single point, 7 runs (3 atoms): from 5 s to 10 s (both of those: 384 k-points) on 4 vCPUs (AMD EPYC), summing to 44 s.", "r²SCAN+rVV10 relaxation in a fixed cell, 2 runs (3 atoms, 64 k-points, cell with vacuum): 6 s (2 steps) and 6 s (4 steps) on 4 vCPUs (AMD EPYC).", "r²SCAN+rVV10 single point with band energies, 4 runs (3 atoms, 64 k-points, cell with vacuum): from 8 s (bands at 31 k-points) to 10 s (bands at 95 k-points) on 4 vCPUs (AMD EPYC), summing to 37 s.", "HSE06 single point with band energies, 2 runs (3 atoms): 9 s (196 k-points, bands at 4 k-points) and 11 s (98 k-points, bands at 3 k-points, cell with vacuum) on 16 vCPUs (AMD EPYC).", "r²SCAN+rVV10+SOC single point with band energies (3 atoms, 98 k-points, bands at 10 k-points, cell with vacuum): 13 s on 4 vCPUs (AMD EPYC).", "r²SCAN+rVV10+SOC single point with band energies (3 atoms, 98 k-points, with a search for the band edges over many further k-points, cell with vacuum): 7 s on 16 vCPUs (AMD EPYC).", "Together these used 14 vCPU-minutes."]}}